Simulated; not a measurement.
{"formula": "La6NiIr2Pt", "space_group": "R3", "property": "electric field gradients and quadrupole couplings", "method": {"name": "r²SCAN", "program": "our DFT code", "known_error": "These runs use's own PAW data, which differ from the ground state's."}, "notes": ["The gradients are for atoms at rest. Vzz is the tensor's principal value of largest size. A coupling is the size of eQVzz/h, for the isotope's tabulated quadrupole moment Q (Stone, IAEA, INDC(NDS)-0833, 2021). A site's number counts its element's sites in the structure's order.", "Spin–orbit coupling is left out, which can move the gradients at and beside Ir and Pt. In our tests it moved some heavy elements' by next to nothing, and Bi's in Bi₂Se₃ by over half.", "We haven't compared a gradient at Pt with measurement, so the known error doesn't cover it."], "caution": "Some of these results are doubtful; see the notes after them.", "structure": {"cell": {"a": 7.211, "c": 19.947}, "sites": [["La", "9b", 0.0007, 0.3423, 0], ["La", "9b", 0.0089, 0.6702, 0.5011], ["Ni", "3a", 0, 0, 0.5762], ["Ir", "3a", 0, 0, 0.4204], ["Ir", "3a", 0, 0, 0.9219], ["Pt", "3a", 0, 0, 0.0816]], "relaxed_in": "r²SCAN", "starting_structure": "a calculated one from the Alexandria database"}, "values": {"sites": {"La1": {"Vzz_1e21_V_per_m2": 8.54, "asymmetry": 0.74, "isotope": "139La", "quadrupole_coupling_size_MHz": 42.6, "highest_NQR_line_MHz": 8.59}, "La2": {"Vzz_1e21_V_per_m2": 9.19, "asymmetry": 0.97, "isotope": "139La", "quadrupole_coupling_size_MHz": 45.8, "highest_NQR_line_MHz": 8.82}, "Ni": {"Vzz_1e21_V_per_m2": -2.49, "asymmetry": 0.0, "isotope": "61Ni", "quadrupole_coupling_size_MHz": 9.76, "highest_NQR_line_MHz": 4.88}, "Ir1": {"Vzz_1e21_V_per_m2": -10.8, "asymmetry": 0.0, "Vzz_axis": "along c (towards a neighbouring Ni)", "isotope": "191Ir", "quadrupole_coupling_size_MHz": 213, "highest_NQR_line_MHz": 107}, "Ir2": {"Vzz_1e21_V_per_m2": -10.6, "asymmetry": 0.0, "Vzz_axis": "along c (towards a neighbouring Pt)", "isotope": "191Ir", "quadrupole_coupling_size_MHz": 210, "highest_NQR_line_MHz": 105}, "Pt": {"Vzz_1e21_V_per_m2": -12.8, "asymmetry": 0.0}}}, "ground_state": {"method": "r²SCAN", "program": "our DFT code", "energy_above_hull_meV_per_atom": 55, "magnetic_order": "none"}, "notes_on_the_results": {"notes": ["By Löwdin's projections in our DFT code, Ir1's d orbitals hold 8.12 electrons, and dxy + dx²−y² − (dxz + dyz)/2 − dz² is +0.04, with z along the axis of Vzz; Ir2's d orbitals hold 8.12 electrons, and dxy + dx²−y² − (dxz + dyz)/2 − dz² is +0.02, with z along the axis of Vzz. These counts move charge from anions to cations, so they compare only between sites with like neighbours, and to about 0.03 electron. A positive imbalance makes Vzz more positive, but uneven p orbitals, which aren't counted, often outweigh it.", "The gradient at Pt is what is left of large parts that cancel.", "The gradient at Ir1 and Ir2 is less sure than the known error says.", "The gradient at Ni is less sure than the known error says. In our repeats of gradients over 0.3 × 10²¹ V/m² that passed our other checks, our DFT code's and VASP's sizes differed by over a quarter at 17 of 48 sites of Ni, against 4% of the sites of most other elements.", "At La1, La2, Ni and Pt, a coarser mesh of k-points may change the gradient by up to a quarter, or by 0.04 × 10²¹ V/m² where it is small.", "Where the asymmetry is near 1, Vzz's sign and axis say little."]}, "run_times": {"this_property": ["Our DFT code, r²SCAN single point with electric field gradients (10 atoms, 12×12×12 k-mesh): 1.9 min on 16 vCPUs (Intel Xeon).", "Our DFT code, r²SCAN single point with electric field gradients on a coarser k-mesh as a check (10 atoms, 9×9×9 k-mesh): 5.6 min on 4 vCPUs (Intel Xeon).", "Our DFT code, r²SCAN single point (10 atoms, 7×7×7 k-mesh): 29 s on 16 vCPUs (AMD EPYC).", "Together these used 61 vCPU-minutes."]}}